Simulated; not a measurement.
{"formula": "Pa2O2Se", "space_group": "P-3m1", "property": "magnetic ground state among collinear orders", "method": {"name": "r²SCAN", "program": "dft", "known_error": "On compounds of Ce, Yb and the actinides in our tests, it told rightly whether a magnet has a net moment or is an antiferromagnet in 29 of 41, and gave moments to 30 of 43 that have no magnetic order. Its competing phases and elements may have used any of our builds. Put on one zero, their energies agreed within 0.13 meV per atom in nine of ten, but about one magnetic run in fifty ended in another state."}, "notes": ["The moments are spins alone, and a site's is that within a sphere whose radius is about 0.4 of its atom's shortest bond.", "The values with spin–orbit coupling rest on a further run, with no atom moved and the spins started along c. All the others leave it out.", "Few compounds of Pa have been made, so a missing competing phase is likelier than usual.", "A partly filled 5f shell has several states in r²SCAN, and a calculation can end in one that is up to 0.1 eV per atom above the lowest, with another gap and another ranking of the magnetic orders.", "The moments on protactinium are the spins alone, without the orbital moment, which opposes the spin and is usually as large or larger. The real moments on protactinium, and their order, may be quite different, or they may vanish."], "caution": "Some of these results are doubtful; see the notes after them.", "structure": {"cell": {"a": 3.892, "c": 6.825}, "sites": [["Pa", "2d", "1/3", "2/3", 0.2859], ["O", "2d", "1/3", "2/3", 0.6264], ["Se", "1a", 0, 0, 0]], "relaxed_in": "r²SCAN", "starting_structure": "a calculated one from the Alexandria database"}, "values": {"magnetic_order": "antiferromagnetic", "kind_of_order_is_decided_in_this_method": true, "net_moment_μB_per_formula_unit": 0.0, "site_moments_μB": {"Pa": [0.33, -0.33]}, "with_spin_orbit": {"sizes_of_spin_moments_μB": {"Pa": 0.08}}, "without_it_on_the_same_k_points": {"sizes_of_spin_moments_μB": {"Pa": 0.33}}, "list_of_orders": [{"order": "the ground state's order (spins opposed in 1/3 of the Pa–Pa pairs at 3.69 Å, 2/3 at 4.49 Å and none at 5.94 Å)", "energy_meV_per_magnetic_atom": -4.2}, {"order": "spins opposed in 1/3 of the Pa–Pa pairs at 3.69 Å, 1/3 at 4.49 Å and all at 5.94 Å", "energy_meV_per_magnetic_atom": -3.8}, {"order": "no moments", "energy_meV_per_magnetic_atom": 0}]}, "ground_state": {"method": "r²SCAN", "program": "dft", "energy_above_hull_meV_per_atom": 0}, "notes_on_the_results": {"notes": ["By their coarse meshes of k-points, the list's energies can be several meV off.", "Spins are opposed in 1/3 of the Pa–Pa pairs at 3.69 Å and in 2/3 at 3.89 Å. The spins form alternating (011) layers, 3.0 Å apart. The pairs that Se bridges at over 140° are Pa–Se–Pa at 5.95 Å (180°), all parallel. Only some starts reach its moments, and DFT often gives such a metal moments that the real one lacks, so this one's may not be real.", "This is the lowest state found from ten collinear starts. The list's distances and energies, per Pa, are from rougher runs with fewer k-points, on the structure relaxed from parallel spins. With the two compared states relaxed and with the full k-points, this state lies 4.5 meV per Pa below the state without moments.", "r²SCAN puts the filled 5f levels of protactinium too high and the empty ones too low, which can close a gap. Such salts are usually insulators, so the real crystal may well have a gap.", "Spin–orbit coupling takes the ground state's density of states at the Fermi level from 0.71 to 1.28 per eV per atom. So large a change may come from a sharp peak, and is then unreliable."]}}